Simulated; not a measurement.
{"material": "amorphous H₃₇Si₃₇N₂₆ at 2.243 g/cm³", "family": "covalent amorphous films", "design": {"base": "Si", "second": "H", "second_percent": 37, "third": "N", "third_percent": 26, "fourth": null, "fourth_percent": 0, "packing": 93}, "nominal_atomic_percent": {"H": 37.0, "N": 26.0, "Si": 37.0}, "method": "One cell of this glass, which learned potentials quenched from the melt and DFT then relaxed. One cell's values scatter about the glass's. Springs hindered gas molecules from forming while it was hot, and where there is Si they also hinder any O from bonding to C or H. The density is an input. So fast a quench leaves far more dangling bonds than a real film has, and the composition may really crystallise or unmix. VASP then calculated the cells in r²SCAN+rVV10 at one k-point, without spin. A cell counts as relaxed if no force is over 0.15 eV/Å. A learned potential proposes how the ions follow a strain or a field, and directions in which it slides are pinned. That can leave one cell's modulus a fifth too high. The moduli are Voigt's averages, an upper bound. Neighbours are counted within 0.4 Å of the sum of their covalent radii but not across four-membered rings, and their means are over the atoms other than hydrogen. The mean bond length averages each kind of bond's median, and leaves out bonds to hydrogen. The formation energy is from the elements' crystals and molecules, whose runs had their own cutoff and k-meshes, with no correction. The electrons' responses are plain r²SCAN's. The spectrum is of independent electrons on a finer mesh, with the empty bands raised by HSE06's shift. The index is at 633 nm, from ε∞ in a finite field, with that spectrum's dispersion. A defect's absorption can pull a cell's index below √ε∞.", "check_against_measurements": {"summary": "Against measurements on deposited films, at their measured densities, this method's mean error, and its root-mean-square error in a change, were: Young's modulus 15% high and 31% (9 cases, and 4 with no value); index 31% high and 76% (10 cases, and 7 with no value); dielectric constant κ 4% low and 23% (13 cases, and 1 with no value). Over amorphous materials of all sorts, they were 1% high and 2% for 50 bond lengths, and 1% high and 13% for 53 coordination numbers. The index did no better than predicting no change. No formation energy or thermal conductivity was compared.", "properties": {"Young's modulus": {"bar": "missed, with an error in a change of 31%, against a bar of 22% and 143% for predicting no change", "least_change_taken_as_resolved": "37%"}, "dielectric constant κ": {"bar": "missed, with an error in a change of 23%, against a bar of 15% and 40% for predicting no change", "least_change_taken_as_resolved": "27%"}, "mean bond length": {"bar": "missed, with an error in a change of 2.7% among films, against a bar of 2% and 22% for predicting no change", "least_change_taken_as_resolved": "4%"}, "mean coordination number": {"bar": "missed, with an error in a change of 13% (15% among films), against a bar of 10% and 69% for predicting no change", "least_change_taken_as_resolved": "17%"}}, "failed": {"refractive index": "an error in a change of 76%, against a bar of 3.5% and 18% for predicting no change"}}, "atoms_in_the_cell": {"H": 49, "N": 35, "Si": 49}, "density_g_per_cm3": 2.243, "youngs_modulus_gpa": 101.521, "mean_coordination": 3.583, "mean_bond_length_angstrom": 1.839, "formation_energy_ev_per_atom": -0.484, "pressure_gpa": 3.088, "bulk_modulus_gpa": 71.352, "shear_modulus_gpa": 40.195, "failures": [], "structure_from_the_learned_potential": {"cubic_cell_side_angstrom": 11.235, "positions_angstrom": {"H": [[10.673, 8.837, 9.338], [2.854, 5.937, 1.828], [7.065, 5.5, 1.556], [1.784, 10.977, 3.949], [8.191, 6.837, 9.599], [3.579, 10.576, 8.552], [9.487, 10.364, 2.128], [2.428, 1.434, 8.435], [5.744, 8.679, 0.858], [4.504, 2.651, 6.756], [4.005, 7.618, 0.955], [1.207, 11.132, 6.227], [10.183, 2.209, 1.239], [6.435, 4.729, 10.968], [1.696, 1.782, 0.837], [6.622, 1.922, 3.677], [7.506, 3.412, 9.143], [7.513, 10.105, 3.578], [9.961, 3.152, 6.655], [10.626, 3.132, 9.065], [5.797, 10.279, 5.891], [5.429, 8.219, 7.354], [3.863, 0.033, 4.732], [7.152, 10.411, 1.546], [5.413, 3.584, 4.963], [8.631, 0.798, 2.969], [1.563, 1.996, 3.288], [8.911, 11.161, 7.204], [8.525, 9.193, 7.609], [11.223, 1.038, 8.128], [0.794, 3.506, 4.602], [2.178, 2.234, 6.341], [5.519, 1.382, 5.364], [10.525, 10.419, 3.854], [4.849, 0.542, 7.482], [6.065, 1.047, 1.583], [0.874, 0.169, 1.839], [3.953, 8.563, 8.787], [1.203, 4.018, 1.498], [2.56, 5.712, 11.041], [5.369, 4.18, 8.108], [3.209, 9.846, 5.921], [6.327, 10.151, 8.593], [0.096, 1.757, 10.411], [2.406, 3.533, 10.72], [5.858, 0.014, 3.435], [6.876, 5.319, 8.789], [3.937, 3.123, 3.56], [10.58, 9.984, 7.264]], "N": [[7.236, 5.228, 4.083], [5.126, 6.55, 2.922], [3.558, 0.543, 2.252], [7.469, 4.127, 6.53], [10.601, 7.794, 3.108], [0.923, 8.808, 5.009], [3.4, 7.379, 4.988], [9.022, 8.711, 5.089], [9.833, 5.593, 5.184], [6.212, 8.197, 4.881], [7.76, 2.942, 1.625], [4.298, 9.21, 3.057], [1.771, 7.908, 10.102], [10.427, 7.473, 7.127], [2.909, 9.809, 0.556], [9.454, 5.167, 8.148], [0.172, 9.233, 0.731], [3.011, 4.574, 5.666], [7.701, 6.918, 6.926], [9.632, 4.384, 11.086], [0.666, 4.936, 6.829], [2.827, 6.474, 7.739], [7.693, 7.682, 2.651], [1.959, 8.025, 2.517], [1.103, 6.038, 4.21], [2.858, 3.854, 8.376], [0.634, 5.395, 9.469], [1.585, 8.989, 7.685], [3.888, 0.954, 10.556], [1.362, 10.841, 9.888], [9.827, 5.149, 2.704], [8.55, 1.594, 10.551], [5.325, 5.904, 6.196], [0.215, 6.439, 0.825], [8.844, 2.987, 4.368]], "Si": [[4.219, 3.379, 2.129], [1.887, 0.648, 2.785], [5.856, 0.415, 6.416], [1.491, 9.467, 10.888], [5.187, 2.12, 10.244], [5.349, 5.743, 10.755], [2.833, 0.342, 9.313], [9.716, 9.703, 0.823], [10.351, 4.504, 9.472], [4.406, 4.09, 9.218], [9.861, 5.692, 1.036], [1.349, 4.695, 5.249], [8.855, 4.673, 4.071], [3.996, 11.142, 0.685], [7.913, 1.01, 7.205], [8.899, 8.105, 6.688], [7.644, 8.722, 4.021], [6.792, 6.23, 2.794], [1.738, 5.152, 8.155], [7.166, 9.787, 9.772], [10.577, 9.033, 4.329], [2.631, 7.979, 8.572], [1.773, 9.768, 6.17], [6.075, 10.104, 0.579], [0.432, 7.887, 1.762], [8.627, 2.877, 6.103], [4.284, 5.642, 1.704], [7.984, 2.105, 3.158], [7.128, 7.498, 10.409], [7.372, 1.938, 9.3], [1.87, 7.582, 4.199], [4.444, 10.893, 3.444], [6.165, 7.382, 6.401], [7.831, 5.354, 7.703], [9.067, 2.797, 0.473], [4.766, 7.844, 3.99], [3.174, 3.233, 6.775], [1.282, 6.355, 10.725], [2.245, 3.153, 0.898], [9.097, 11.143, 10.309], [3.625, 6.109, 6.177], [8.482, 7.663, 1.083], [6.105, 2.47, 1.167], [3.327, 8.654, 1.74], [11.194, 0.569, 9.536], [10.691, 6.194, 3.791], [6.271, 4.668, 5.406], [11.147, 8.786, 7.937], [10.42, 5.772, 6.828]]}}, "structure_relaxed_by_dft": {"cubic_cell_side_angstrom": 11.235, "positions_angstrom": {"H": [[10.664, 8.818, 9.368], [2.854, 5.943, 1.823], [7.064, 5.504, 1.536], [1.76, 11.003, 3.968], [8.188, 6.859, 9.577], [3.608, 10.537, 8.582], [9.479, 10.372, 2.135], [2.464, 1.41, 8.392], [5.723, 8.67, 0.871], [4.504, 2.626, 6.766], [4.008, 7.62, 0.949], [1.189, 11.119, 6.237], [10.204, 2.212, 1.257], [6.448, 4.767, 10.92], [1.682, 1.786, 0.824], [6.621, 1.894, 3.671], [7.499, 3.443, 9.205], [7.504, 10.122, 3.586], [9.98, 3.157, 6.663], [10.642, 3.12, 9.062], [5.851, 10.281, 5.837], [5.417, 8.218, 7.356], [3.859, 0.036, 4.75], [7.123, 10.407, 1.589], [5.401, 3.567, 4.957], [8.66, 0.783, 2.977], [1.56, 2.032, 3.27], [8.913, 11.166, 7.261], [8.518, 9.208, 7.611], [11.216, 1.052, 8.139], [0.791, 3.483, 4.592], [2.146, 2.233, 6.335], [5.53, 1.396, 5.357], [10.536, 10.438, 3.857], [4.833, 0.486, 7.459], [6.068, 1.035, 1.537], [0.846, 0.2, 1.841], [3.981, 8.556, 8.795], [1.224, 4.018, 1.507], [2.553, 5.69, 11.038], [5.37, 4.197, 8.091], [3.224, 9.84, 5.942], [6.314, 10.209, 8.614], [0.088, 1.757, 10.434], [2.408, 3.523, 10.709], [5.856, 0.02, 3.417], [6.867, 5.315, 8.787], [3.91, 3.115, 3.554], [10.581, 9.987, 7.297]], "N": [[7.237, 5.218, 4.076], [5.128, 6.557, 2.905], [3.534, 0.53, 2.264], [7.48, 4.119, 6.525], [10.61, 7.803, 3.109], [0.935, 8.8, 5.013], [3.407, 7.357, 4.983], [9.032, 8.708, 5.085], [9.835, 5.598, 5.174], [6.22, 8.177, 4.873], [7.766, 2.923, 1.635], [4.29, 9.213, 3.075], [1.778, 7.909, 10.111], [10.425, 7.471, 7.129], [2.92, 9.813, 0.546], [9.45, 5.165, 8.144], [0.173, 9.24, 0.733], [3.009, 4.563, 5.665], [7.706, 6.913, 6.912], [9.624, 4.383, 11.08], [0.666, 4.946, 6.812], [2.828, 6.471, 7.735], [7.708, 7.678, 2.652], [1.966, 8.021, 2.511], [1.1, 6.034, 4.205], [2.864, 3.862, 8.361], [0.622, 5.405, 9.453], [1.581, 8.969, 7.692], [3.898, 0.968, 10.556], [1.369, 10.857, 9.889], [9.823, 5.16, 2.695], [8.558, 1.581, 10.555], [5.333, 5.89, 6.188], [0.203, 6.447, 0.81], [8.846, 2.985, 4.376]], "Si": [[4.234, 3.395, 2.133], [1.864, 0.664, 2.798], [5.857, 0.409, 6.398], [1.492, 9.477, 10.888], [5.191, 2.155, 10.248], [5.339, 5.771, 10.736], [2.855, 0.33, 9.304], [9.712, 9.692, 0.837], [10.348, 4.495, 9.463], [4.409, 4.116, 9.203], [9.847, 5.699, 1.025], [1.348, 4.679, 5.234], [8.859, 4.667, 4.064], [3.984, 11.161, 0.695], [7.905, 1.01, 7.23], [8.897, 8.115, 6.691], [7.646, 8.729, 4.016], [6.797, 6.229, 2.79], [1.732, 5.149, 8.144], [7.133, 9.82, 9.796], [10.586, 9.047, 4.333], [2.649, 7.975, 8.58], [1.78, 9.763, 6.183], [6.052, 10.101, 0.612], [0.434, 7.886, 1.76], [8.644, 2.865, 6.114], [4.284, 5.654, 1.683], [7.995, 2.086, 3.173], [7.121, 7.518, 10.391], [7.364, 1.964, 9.321], [1.877, 7.576, 4.197], [4.44, 10.899, 3.457], [6.163, 7.378, 6.403], [7.824, 5.349, 7.699], [9.079, 2.787, 0.483], [4.769, 7.838, 3.989], [3.169, 3.214, 6.769], [1.284, 6.351, 10.718], [2.256, 3.144, 0.891], [9.095, 11.126, 10.327], [3.632, 6.095, 6.18], [8.469, 7.666, 1.065], [6.109, 2.469, 1.17], [3.338, 8.658, 1.74], [11.19, 0.576, 9.546], [10.689, 6.2, 3.784], [6.276, 4.646, 5.399], [11.143, 8.777, 7.967], [10.416, 5.774, 6.822]]}}, "run_times": ["melt and quenches on learned NEPs in LAMMPS, and an anneal on PET-MAD-S 1.6, 6 runs (133 to 137 atoms): 6,044 to 6,354 s each on 4 vCPUs (AMD EPYC).", "r²SCAN+rVV10 relaxation in VASP, 6 runs (133 to 137 atoms): 239 to 2,173 s each on 16 vCPUs (AMD EPYC, Intel Xeon).", "r²SCAN response to a field in VASP, 4 runs (133 to 137 atoms): 723 to 948 s each on 16 vCPUs (AMD EPYC, Intel Xeon).", "r²SCAN+rVV10 force constants in VASP, 4 runs (133 to 137 atoms): 662 to 788 s each on 16 vCPUs (AMD EPYC, Intel Xeon).", "r²SCAN+rVV10 elastic constants in VASP, 6 runs (133 to 137 atoms): 945 to 2,905 s each on 16 vCPUs (AMD EPYC).", "HSE06 levels in VASP, 4 runs (133 to 137 atoms): 116 to 157 s each on 16 vCPUs (AMD EPYC, Intel Xeon).", "r²SCAN optical spectrum in VASP, 4 runs (133 to 137 atoms): 353 to 537 s each on 16 vCPUs (AMD EPYC, Intel Xeon)."]}